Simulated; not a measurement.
{"formula": "Ce2Co3Si5", "space_group": "Ibam", "property": "magnetic ground state among collinear orders", "method": {"name": "r²SCAN", "program": "dft", "known_error": "On metals of V to Ni other than oxides and halides in our tests, it told rightly whether a magnet has a net moment or is an antiferromagnet in 82 of 96, made strong magnets' net moments 14% too large on average, and gave moments to 13 of 22 that have no magnetic order."}, "notes": ["The moments are spins alone, and a site's is that within a sphere whose radius is about 0.4 of its atom's shortest bond.", "A label such as Co1 counts that element's sites, in the structure's order.", "r²SCAN leaves the 4f electron of trivalent Ce at the Fermi level, which can make an insulator a metal. A partly filled 4f shell has several states in r²SCAN, and a calculation can end in one that is up to 0.1 eV per atom above the lowest.", "r²SCAN can give a metal moments that are too large, or that the real one lacks, and can choose the wrong order."], "caution": "Some of these results are doubtful; see the notes after them.", "structure": {"cell": {"a": 9.586, "b": 11.205, "c": 5.639}, "sites": [["Ce", "8j", 0.2372, 0.3693, 0], ["Co", "4a", 0, 0, 0.25], ["Co", "8j", 0.1168, 0.6353, 0], ["Si", "4b", 0.5, 0, 0.25], ["Si", "8g", 0, 0.2382, 0.25], ["Si", "8j", 0.1472, 0.1059, 0]], "relaxed_in": "r²SCAN", "starting_structure": "a calculated one from the Materials Project"}, "values": {"magnetic_order": "antiferromagnetic", "kind_of_order_is_decided_in_this_method": false, "net_moment_μB_per_formula_unit": 0.0, "site_moments_μB": {"Ce": [0.17, -0.17, 0.08, -0.08], "Co1": [0.79, -0.79], "Co2": [0.08, -0.08]}, "list_of_orders": [{"order": "the ground state's order (spins opposed in none of the Co1–Co1 pairs at 2.82 Å and half at 7.37 Å)", "energy_meV_per_magnetic_atom": -0.6}, {"order": "parallel spins", "energy_meV_per_magnetic_atom": 0}, {"order": "spins opposed in none of the Co1–Co1 pairs at 2.82 Å and all at 7.37 Å", "energy_meV_per_magnetic_atom": 0.8}, {"order": "spins opposed in half of the Co1–Co1 pairs at 2.82 Å and all at 7.37 Å", "energy_meV_per_magnetic_atom": 41}, {"order": "spins opposed in all of the Co1–Co1 pairs at 2.82 Å and all at 7.37 Å (0.6 μB on Co)", "energy_meV_per_magnetic_atom": 70}]}, "ground_state": {"method": "r²SCAN", "program": "dft", "energy_above_hull_meV_per_atom": 0}, "notes_on_the_results": {"notes": ["By their coarse meshes of k-points, the list's energies can be several meV off.", "The magnetic order is undecided, since the lowest states are too close to rank with confidence. One of them has a net moment of 0.4 μB per formula unit, and the values are for another. Spins are parallel out to 5.64 Å, and opposed in half of the Co1–Co1 pairs at 7.37 Å and in half at 7.89 Å. The spins form alternating (110) layers, 7.3 Å apart.", "This is the lowest state found from nine collinear starts. The list's distances and energies, per magnetic atom, are from rougher runs with fewer k-points, on the structure relaxed from parallel spins. With the full k-points, and relaxed only where that promised a gain, this state lies 0.4 meV per magnetic atom below parallel spins. Relaxing this order promised next to no gain, so its structure is the one to which the parallel start relaxed. The list leaves out further states, from +44 up. The atoms that count as magnetic here are 1/3 of the Co."]}}